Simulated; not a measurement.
{"formula": "CaRu2Ge2", "space_group": "I4/mmm", "property": "dilute substitutional solute", "of": {"solute": "Sb"}, "method": {"name": "r²SCAN supercell, relaxed in a fixed cell and corrected for its strain", "program": "dft", "known_error": "In pure non-magnetic metals, plain r²SCAN missed 22 measured heats of solution by 0.13 eV on average and up to 0.5, 32 changes of volume by 0.6 Å³ and up to 3.8, with transition metals' the worst, and 18 bindings with a vacancy by 0.07 eV and up to 0.2, and all three heats at saturation were 0.3 to 0.7 eV too high; no compound was checked."}, "notes": ["One atom of Sb took the place of one of Ge or Ca or Ru in a supercell of 50 atoms that repeats every 9.5 Å, and the atoms were relaxed in the fixed cell. Each of three unlike sites was calculated."], "caution": "Some of these results are doubtful; see the notes after them.", "values": {"replaces": "Ge", "heat_of_solution_from_its_element_eV": -0.62, "chemical_potential_of_the_replaced_atom_for_that_heat_from_its_element_eV": -1.0, "heat_of_solution_at_saturation_eV": 0.37, "change_of_volume_Å3_per_solute_atom": 7.2}, "structure": {"cell": {"a": 4.259, "c": 9.948}, "sites": [["Ca", "2a", 0, 0, 0], ["Ru", "4d", 0, 0.5, 0.25], ["Ge", "4e", 0, 0, 0.3662]], "relaxed_in": "r²SCAN", "starting_structure": "a calculated one from the Materials Project"}, "ground_state": {"method": "r²SCAN", "program": "dft", "energy_above_hull_meV_per_atom": 0, "magnetic_order": "none"}, "notes_on_the_results": {"notes": ["Its heat of solution on Ge is −0.62 eV, counted from rhombohedral Sb (space group R-3m), so dissolving it gives off heat. That is for the growth of the host that favours the solute most, with a chemical potential, counted from the element at 0 K, of −1.00 eV for Ge, in equilibrium with elemental Ru and solid CaRuGe from OQMD. The heat would be 0.82 eV on Ca and 1.57 eV on Ru, in the growth that favours each. So those differences needn't be site preferences. The Sb prefers the site of Ge to that of Ca by 2.35 eV where the host is grown poorest in Ge, and the site of Ge to that of Ca by 0.98 eV where it is poorest in Ca or Ru. At saturation the heat on Ge is 0.37 eV, with chemical potentials, counted from the elements at 0 K, of −0.54 eV for Sb and −0.54 eV for Ge, in equilibrium with elemental Ru, solid Ru₂Ge₃ from the Materials Project and solid Ca₄Sb₃ (structure by analogy). That heat depends on how stable solid Ca₄Sb₃ really is, for which only a predicted structure was used. The higher the heat at saturation, the less dissolves.", "With the Sb on Ge, relaxing moves the nearest atoms: 4 Ru by 0.06 Å outwards; 1 Ge by 0.16 Å outwards. The Sb ends 0.10 Å off the site, and as nearest neighbours has 4 Ru at 2.54 Å and 1 Ge at 2.72 Å. By the cell's stress and the host's bulk modulus, each atom of Sb would swell the crystal by 7.2 Å³, or 40% of a mean atom's volume. For the fixed cell's strain, 0.02 eV has been taken off its energy there. This state has no moments, and no run started with one on the solute.", "On Ca the Sb would change the volume by +1.0 Å³, ends 0.62 Å off the site, and has 4 Ru at 2.77 Å and 5 Ge at 3.05 to 3.17 Å. On Ru it would change the volume by +7.6 Å³, and has 4 Ge at 2.75 Å and 4 Ru at 2.93 Å.", "No site between the atoms was calculated. Each cell was relaxed again after the Sb had been pushed 0.3 Å off its place, so that no symmetry could hold it. That lowered the cell's energy by 0.29 eV for the lone Sb on Ca, and the results above are for that form. A lower form may still have been missed. Zero-point motion and the entropy of vibrations are left out.", "The remaining notes are on the crystal's structure and ground state.", "Learned potentials relaxed some other structures of this formula and put them higher, and DFT didn't calculate them, so one may still be lower."]}, "run_times": {"this_property": ["Choice of a supercell: 2 s on 16 vCPUs (AMD EPYC).", "r²SCAN single point, 3 runs (5 atoms, 1,800 k-points): 45 to 52 s each on 4 vCPUs (AMD EPYC), summing to 2.5 min.", "r²SCAN single point, 8 runs (50 atoms): from 51 s (18 k-points, spin-polarised) to 4.7 min (180 k-points) on 16 vCPUs (AMD EPYC), summing to 22 min.", "r²SCAN relaxation in a fixed cell, 10 runs (50 atoms, 18 k-points): from 30 s (4 steps) to 74 s (5 steps) on 16 vCPUs (AMD EPYC), summing to 8.6 min.", "Together these used 8.3 vCPU-hours.", "Its runs, timed or not, include those on the perfect crystal, but not any shared ones behind its elements' energies and its competing phases."]}}